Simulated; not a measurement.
{"formula": "Sr8BiSb5", "space_group": "I-4", "property": "Bader charges", "method": {"name": "r²SCAN+rVV10, with Bader's analysis of the density", "program": "our DFT code", "known_error": "In our tests on over 100 crystals, our DFT code's and VASP's mean charges of an element differed by 0.01 e in the median, and by about 0.3 e at most, in perchlorates, where our DFT code's match a calculation with all the electrons."}, "notes": ["A Bader charge is not an oxidation state: in a salt it's usually smaller, and in an alloy it also counts how the atoms share the space.", "Our own script averages the atoms' charges, and gives any maximum of the density on a bond between two like atoms of a non-metal or metalloid to those atoms.", "Electrons between the atoms, as in an electride, count as an atom's unless the density has a maximum there.", "The values leave out spin–orbit coupling."], "caution": "The crystal's structure or ground state is in some doubt; see the notes after the results.", "structure": {"cell": {"a": 9.979, "c": 9.954}, "sites": [["Sr", "8g", 0.0734, 0.1788, 0.3049], ["Sr", "8g", 0.0739, 0.3266, 0.9483], ["Bi", "2a", 0, 0, 0], ["Sb", "2c", 0, 0.5, 0.25], ["Sb", "8g", 0.1263, 0.2503, 0.6268]], "relaxed_in": "r²SCAN+rVV10", "starting_structure": "a calculated one from the Alexandria database"}, "values": {"mean_charges_e": {"Sr": 1.37, "Bi": -1.71, "Sb": -1.85}, "mean_basin_volumes_Å3": {"Sr": 21.5, "Bi": 55.0, "Sb": 53.7}}, "ground_state": {"method": "r²SCAN+rVV10", "program": "our DFT code", "energy_above_hull_meV_per_atom": 29, "magnetic_order": "none"}, "notes_on_the_results": {"notes": ["The remaining notes are on the crystal's structure and ground state.", "The ground state's Fermi level lies about 0.6 eV below a gap of about 1.6 eV, with 2 holes between them for every 14 atoms.", "Spin–orbit coupling takes the ground state's density of states at the Fermi level from 0.81 to 0.50 per eV per atom. So large a change may come from a sharp peak, and is then unreliable."]}, "run_times": {"this_property": ["Our DFT code, r²SCAN+rVV10 single point with Bader charges (14 atoms, 192 k-points): 35 s on 16 vCPUs (AMD EPYC)."]}}